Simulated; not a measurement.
{"formula": "BaSn3", "space_group": "P6_3/mmc", "property": "Mössbauer parameters", "of": {"nucleus": "119Sn"}, "method": {"name": "r²SCAN", "program": "dft", "known_error": "In our tests its isomer shifts missed 27 measured ones by 0.12 mm/s on average, and its splittings were typically a quarter off, and too large for tin(II)."}, "notes": ["The parameters are for atoms at rest. Velocities are for the γ ray of 23.87 keV. The splitting has the sign of eQVzz, for the excited level's tabulated quadrupole moment Q of −132 mb (Stone, IAEA, INDC(NDS)-0833, 2021).", "The isomer shift is against CaSnO₃ or SnO₂, from the density at the nucleus by a straight line that is fitted to the measured shifts of 27 sites. How well it ranks similar crystals hasn't been tested.", "Spin–orbit coupling is left out, which can move the gradients at and beside Sn. In our tests it moved some heavy elements' by next to nothing, and Bi's in Bi₂Se₃ by over half.", "The remaining notes are on the crystal's structure and ground state.", "r²SCAN puts grey tin, the reference for Sn, about 0.1 eV per atom too far below white tin, the metal (against the real difference in Mehl et al., arXiv:2010.07168). So a metal's formation energy can be about 0.1 eV too high for each Sn atom, as our fit to measured intermetallics also finds, with a wide scatter. That changes its energy above the hull only where elemental Sn is a competing phase."], "caution": "The crystal's structure or ground state is in some doubt; see the notes after the results.", "values": {"sites": {"Sn": {"isomer_shift_mm_per_s": 2.46, "quadrupole_splitting_mm_per_s": -0.65, "Vzz_1e21_V_per_m2": 7.81, "asymmetry": 0.16, "Vzz_axis": "along c"}}}, "structure": {"cell": {"a": 7.424, "c": 5.415}, "sites": [["Ba", "2c", "1/3", "2/3", 0.25], ["Sn", "6h", 0.8617, 0.7234, 0.25]], "relaxed_in": "r²SCAN", "starting_structure": "a measured one from the Crystallography Open Database"}, "ground_state": {"method": "r²SCAN", "program": "dft", "energy_above_hull_meV_per_atom": 28, "magnetic_order": "none"}, "notes_on_the_results": {"notes": ["By Löwdin's projections, Sn's valence shell holds 1.52 s and 2.52 p electrons, of which the p orbital along the axis of Vzz holds 0.77 electrons, and the two across it 0.88 each on average. These counts move charge from anions to cations, so they compare only between sites with like neighbours, and to about 0.03 electron. In our tests an imbalance of under 0.2 electron followed the gradient poorly. In a few test crystals an s electron was worth about +3.6 mm/s of shift, and a p electron −0.4.", "The remaining notes are on the crystal's structure and ground state.", "Learned potentials relaxed some other structures of this formula and put them higher, and DFT didn't calculate them, so one may still be lower."]}, "run_times": {"this_property": ["r²SCAN single point with electric field gradients (8 atoms, 1,815 k-points): 17 s on 16 vCPUs (Intel Xeon).", "r²SCAN single point with electric field gradients (8 atoms, 972 k-points): 20 s on 4 vCPUs (AMD EPYC).", "r²SCAN single point (8 atoms, 441 k-points): 14 s on 4 vCPUs (AMD EPYC).", "Together these used 6.8 vCPU-minutes."]}}